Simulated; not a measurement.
{"formula": "RbTlAgBr6", "space_group": "C2", "property": "magnetic ground state among collinear orders", "method": {"name": "r²SCAN+rVV10", "program": "dft", "known_error": "On insulators without a U in our tests, it told rightly whether a magnet has a net moment or is an antiferromagnet in 124 of 135, missed measured ordered moments by 0.4 μB on average, and gave an order to 9 of 22 that really have none. Its competing phases and elements may have used any of our builds. Put on one zero, their energies agreed within 0.13 meV per atom in nine of ten, but about one magnetic run in fifty ended in another state."}, "notes": ["The moments are spins alone, and a site's is that within a sphere whose radius is about 0.4 of its atom's shortest bond.", "A label such as Br1 counts that element's sites, in the structure's order.", "The values with spin–orbit coupling rest on a further run, with no atom moved and the spins started along c. All the others leave it out.", "Without a U, the gap in r²SCAN+rVV10 of a compound with moments on an open d shell can be several times too narrow."], "caution": "Some of these results are doubtful; see the notes after them.", "structure": {"cell": {"a": 7.6, "b": 11.614, "c": 7.209, "beta": 96.71}, "sites": [["Rb", "2a", 0, 0, 0], ["Tl", "2b", 0, 0.34, 0.5], ["Ag", "2b", 0, 0.69, 0.5], ["Br", "4c", 0.1142, 0.5276, 0.7308], ["Br", "4c", 0.1876, 0.2071, 0.7495], ["Br", "4c", 0.195, 0.8421, 0.6948]], "relaxed_in": "r²SCAN+rVV10", "starting_structure": "a calculated one from the Alexandria database"}, "values": {"magnetic_order": "antiferromagnetic", "kind_of_order_is_decided_in_this_method": true, "net_moment_μB_per_formula_unit": 0.0, "site_moments_μB": {"Ag": [0.31, -0.31], "Br1": [0.12, -0.12], "Br3": [0.12, -0.12]}, "with_spin_orbit": {"sizes_of_spin_moments_μB": {"Ag": 0.31}}, "without_it_on_the_same_k_points": {"sizes_of_spin_moments_μB": {"Ag": 0.31}}, "list_of_orders": [{"order": "the ground state's order (spins opposed in all of the Ag–Ag pairs at 6.94 Å and none at 7.21 Å)", "energy_meV_per_magnetic_atom": -2.9}, {"order": "spins opposed in all of the Ag–Ag pairs at 6.94 Å and all at 7.21 Å", "energy_meV_per_magnetic_atom": -2.9}, {"order": "spins opposed in half of the Ag–Ag pairs at 6.94 Å and all at 7.21 Å", "energy_meV_per_magnetic_atom": -2.7}, {"order": "spins opposed in half of the Ag–Ag pairs at 6.94 Å and none at 7.21 Å", "energy_meV_per_magnetic_atom": -2.2}, {"order": "parallel spins", "energy_meV_per_magnetic_atom": 0}]}, "ground_state": {"method": "r²SCAN+rVV10", "program": "dft", "energy_above_hull_meV_per_atom": 59}, "notes_on_the_results": {"notes": ["By their coarse meshes of k-points, the list's energies can be several meV off.", "Spins are opposed in all of the Ag–Ag pairs at 6.94 Å and in none at 7.21 Å. The spins form alternating (010) layers, 5.8 Å apart. With its spins parallel, the net moment is 1.00 μB per formula unit, which counts the spin outside the spheres too.", "This is the lowest state found from seven collinear starts. The list's distances and energies, per Ag, are from rougher runs with fewer k-points, on the structure relaxed from parallel spins. With the full k-points, and relaxed only where that promised a gain, this state lies 2.9 meV per Ag below parallel spins. Relaxing this order promised next to no gain, so its structure is the one to which the parallel start relaxed. The list leaves out further states, from −1.2 up."]}}